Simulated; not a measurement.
{"formula": "SrCaSeS", "space_group": "R3m", "property": "surface energy and band edges", "of": {"face": "(2 1 -3 4)", "terminations": ["SrCaSeS, with SrCaSeS at 1.33 Å beneath it as cut", "SrCaSeS, with SrCaSeS at 1.33 Å beneath it as cut"]}, "method": {"name": "r²SCAN+rVV10 on a slab, with HSE06 for the band edges that are marked so", "program": "dft", "known_error": "In our tests on ten faces, ionisation energies were on average 0.4 eV off in HSE06 and 0.8 in r²SCAN, and up to 1.1 and 1.7 too low (MgO), and seven faces' affinities 0.3 and 0.4 eV off on average, and up to 0.9 and 1.2; the surface energy is untested."}, "notes": ["The cut breaks 3.8 Ca–S (2.90 Å), 3.8 Ca–Se (2.96 Å), 3.8 Sr–S (3.00 Å) and 3.8 Sr–Se (3.07 Å) bonds per nm², for the two new faces together.", "The slab's two sides end in the same planes, but their atoms may lie differently, so its energy and stress are their means, and any pair of numbers has one for each.", "The slab is bare and stoichiometric. A learned potential (PET-OMat) chose its cut and starting positions, from which r²SCAN+rVV10 relaxed it, with its middle held. A reconstruction may have been missed.", "The remaining notes are on the crystal's structure and ground state.", "The gap in r²SCAN+rVV10 is typically 20 to 30% too narrow, by our tests."], "structure": {"cell": {"a": 4.212, "c": 20.676}, "sites": [["Sr", "3a", 0, 0, 0], ["Ca", "3a", 0, 0, 0.4944], ["Se", "3a", 0, 0, 0.2425], ["S", "3a", 0, 0, 0.7513]], "relaxed_in": "r²SCAN+rVV10", "starting_structure": "a calculated one from the Alexandria database", "slab": {"atoms": 48, "thickness_A": 16.0, "surface_cell": {"a": 7.31, "b": 11.14, "gamma": 77.4}}}, "values": {"mean_surface_energy_J_per_m2": 0.82, "ionisation_energy_eV": [4.83, 4.86], "electron_affinity_eV": [2.27, 2.3], "ionisation_energy_hse06_eV": [5.11, 5.14], "electron_affinity_hse06_eV": [2.02, 2.04], "mean_tensile_surface_stress_averaged_over_directions_N_per_m": 0.5, "outer_atoms_move_out_from_slab_middle_A": [{"S": -0.08, "Sr": -0.04, "Ca": -0.23, "Se": 0.12}, {"S": -0.05, "Sr": -0.02, "Ca": -0.24, "Se": 0.09}]}, "ground_state": {"method": "r²SCAN+rVV10", "program": "dft", "energy_above_hull_meV_per_atom": 30, "magnetic_order": "none"}, "run_times": {"this_property": ["The learned potential PET-OMat, first guess at the structure, which DFT may not use (4 atoms): 9 s on 4 vCPUs (Intel Xeon).", "The learned potential PET-OMat, screening and relaxations of candidate slabs, 3 runs (at most 128 atoms): from 24 s (1 face) to 92 s (13 faces) on 16 vCPUs (AMD EPYC), summing to 2.5 min.", "r²SCAN+rVV10 single point, 14 runs (cell with vacuum): from 15 s (28 atoms, 15 k-points) to 63 s (80 atoms, 6 k-points) on 16 vCPUs (AMD EPYC), summing to 7.4 min.", "r²SCAN+rVV10 single point, 5 runs: from 5 s (4 atoms, 114 k-points) to 20 s (20 atoms, 15 k-points, cell with vacuum) on 4 vCPUs (AMD EPYC), summing to 49 s.", "r²SCAN+rVV10 relaxation in a fixed cell, 8 runs (cell with vacuum): from 14 s (20 atoms, 8 k-points, 4 steps) to 86 s (80 atoms, 4 k-points, 5 steps) on 16 vCPUs, summing to 5.6 min.", "r²SCAN+rVV10 single point with band energies, 4 runs (cell with vacuum): from 35 s (28 atoms, 15 k-points, bands at 26 k-points) to 3.9 min (80 atoms, 6 k-points, bands at 17 k-points) on 16 vCPUs (AMD EPYC), summing to 9.2 min.", "r²SCAN+rVV10 single point with band energies, 2 runs (4 atoms, bands at 1 k-point): 3 s (108 k-points) and 3 s (64 k-points) on 4 vCPUs (AMD EPYC).", "HSE06 single point, 5 runs: from 14 s (4 atoms, 108 k-points) to 2.5 min (56 atoms, 4 k-points, cell with vacuum) on 16 vCPUs (AMD EPYC), summing to 6.7 min.", "Together these used 8.5 vCPU-hours.", "These runs were for 4 cuts of its faces together."]}}